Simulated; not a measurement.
{"formula": "Zr2Fe7", "space_group": "C2/m", "property": "relaxed structure and formation energy", "method": {"name": "r²SCAN", "program": "dft", "known_error": "On magnetic metals in our tests, it missed measured formation enthalpies by 0.08 eV per atom and volumes by 2% on average. Its competing phases and elements may have used any of our builds. Put on one zero, their energies agreed within 0.13 meV per atom in nine of ten, but about one magnetic run in fifty ended in another state."}, "notes": ["The hull is built from a list of measured and predicted phases of these elements, in the same method. Most of those were relaxed by a learned potential and then loosely by DFT, which in a few left the potential's cell as it was.", "In our tests the cohesive energies of 22 transition metals missed by 0.4 eV per atom on average, and a compound carries its elements' errors in proportion.", "The states at the Fermi level are averaged over about 0.1 eV.", "A label such as Fe1 counts that element's sites, in the structure's order.", "The formation energy is relative to ω-Zr (lower in r²SCAN than its usual form) and ferromagnetic bcc Fe.", "Our list of phases has no other structure of this formula, so none was compared.", "r²SCAN puts the magnetic metals Cr, Fe and Co too low in energy beside many of their compounds, so one that has been made can seem unstable, most of all where that element is among its competing phases. In our tests, the formation energies of CoSb, Co₂P, Zr₂Co, HfCo₂, FeGe, FeSi and Cr₃Si lay about 0.1 to 0.2 eV per atom above measured ones, but those of Pt's alloys with Cr or Fe (CrPt₃, FePt, FePt₃ and Fe₃Pt) lay about as far below.", "r²SCAN can give a metal moments that are too large, or that the real one lacks, and can choose the wrong order."], "values": {"formation_energy_eV_per_atom": -0.113, "energy_above_hull_meV_per_atom": 29, "cohesive_energy_eV_per_atom": 5.01, "band_gap_eV": 0.0, "states_at_fermi_level_per_eV_per_atom": 0.57, "unenhanced_sommerfeld_coefficient_mJ_per_K2_per_mol_of_atoms": 1.35, "density_g_per_cm3": 7.56, "volume_Å3_per_atom": 14.0, "magnetic_order": "ferrimagnetic", "kind_of_order_is_decided_in_this_method": true, "net_moment_μB_per_formula_unit": 15.56, "dimensions_of_bonding": 3, "is_polar": false, "nearest_neighbours_Å": {"Fe–Fe": 2.43, "Zr–Fe": 2.85}, "neighbours": {"Zr": "14 Fe at 2.85 to 2.92 Å and 2 Zr at 3.19 and 3.39 Å", "Fe1": "8 Fe (4 at 2.44 and 4 at 2.54 Å) and 4 Zr (2 at 2.90 and 2 at 2.91 Å) [icosahedron]", "Fe2": "8 Fe (2 at 2.43, 2 at 2.44 and 4 at 2.54 Å) and 4 Zr (2 at 2.91 and 2 at 2.92 Å) [icosahedron]", "Fe3": "8 Fe at 2.49 to 2.82 Å and 4 Zr at 2.85 to 2.90 Å"}, "lowest_mixture_of_other_formulas": [{"formula": "ZrFe5", "space_group": "F-43m", "share_of_atoms": 0.667, "formation_energy_eV_per_atom": -0.113, "structure_is_by_analogy": true}, {"formula": "ZrFe2", "space_group": "Fd-3m", "share_of_atoms": 0.333, "formation_energy_eV_per_atom": -0.199, "structure_is_from": "the Materials Project"}], "energy_above_that_mixture_meV_per_atom": 29}, "structure": {"cell": {"a": 4.853, "b": 8.469, "c": 6.354, "beta": 105.22}, "sites": [["Zr", "4i", 0.0904, 0, 0.2599], ["Fe", "2b", 0, 0.5, 0], ["Fe", "4e", 0.25, 0.25, 0], ["Fe", "8j", 0.1184, 0.3334, 0.3449]], "relaxed_in": "r²SCAN", "before_relaxation": {"source": "a calculated one from the Open Quantum Materials Database", "space_group": "C2/m", "cell": {"a": 4.753, "b": 8.379, "c": 12.154, "beta": 95.62}, "sites": [["Zr", "4i", 0.2053, 0, 0.1188], ["Zr", "4i", 0.2701, 0, 0.383], ["Fe", "4i", 0.263, 0, 0.7497], ["Fe", "8j", 0.0138, 0.2497, 0.7502], ["Fe", "8j", 0.1941, 0.3319, 0.0777], ["Fe", "8j", 0.2209, 0.168, 0.5785]]}}, "notes_on_the_results": {"notes": ["DFT reaches this structure both by itself and after a learned potential has taken the relaxation's first steps. No distortion of lower symmetry was looked for, except any that an order of spins or orbitals brings, so the crystal may be unstable against one.", "The crystal's relaxation began in space group C2/m with 18 atoms in the primitive cell, and ended within 0.03 Å of a smaller cell in that group.", "The relaxed crystal is itself among the listed phases, one built by analogy with a form of Zr₂Ni₇."]}, "run_times": {"relaxation_and_ground_state": ["The learned potential PET-OMat, first guess at the structure, which DFT may not use (18 atoms): 13 s on 4 vCPUs (AMD EPYC).", "r²SCAN single point, 2 runs (18 atoms, spin-polarised): 2.1 min (48 k-points) and 2.1 min (45 k-points) on 4 vCPUs (Intel Xeon).", "r²SCAN single point (18 atoms, 147 k-points, spin-polarised, light settings): 49 s on 16 vCPUs (Intel Xeon).", "r²SCAN relaxation, 6 runs (spin-polarised): from 38 s (18 atoms, 75 k-points, 5 steps) to 3.9 min (18 atoms, 192 k-points, 7 steps) on 16 vCPUs (Intel Xeon), summing to 13 min.", "r²SCAN single point, 16 runs: from 13 s (18 atoms, 147 k-points, light settings) to 2.3 min (18 atoms, 147 k-points, spin-polarised, light settings) on 16 vCPUs, summing to 14 min.", "r²SCAN single point with band energies, 2 runs (9 atoms, 700 k-points, spin-polarised): 34 s (bands at 254 k-points) and 36 s (bands at 255 k-points) on 16 vCPUs (Intel Xeon).", "Together these used 8.0 vCPU-hours."]}}